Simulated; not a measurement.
{"formula": "Cs2BeSe2", "space_group": "Cmmm", "property": "electric field gradients and quadrupole couplings", "method": {"name": "r²SCAN+rVV10", "program": "dft", "known_error": "In our tests on 74 crystals, 83 quadrupole couplings of various elements lay typically 10% from the measured ones, and within 25% four times in five, though small ones can be far off."}, "notes": ["The gradients are for atoms at rest. Vzz is the tensor's principal value of largest size. A coupling is the size of eQVzz/h, for the isotope's tabulated quadrupole moment Q (Stone, IAEA, INDC(NDS)-0833, 2021).", "The remaining notes are on the crystal's structure and ground state.", "The gap in r²SCAN+rVV10 is typically 20 to 30% too narrow, by our tests."], "structure": {"cell": {"a": 8.066, "b": 9.49, "c": 4.622}, "sites": [["Cs", "4i", 0, 0.2164, 0], ["Be", "2c", 0.5, 0, 0.5], ["Se", "4h", 0.2552, 0, 0.5]], "relaxed_in": "r²SCAN+rVV10", "starting_structure": "a calculated one, made by putting other elements into a structure from the Materials Project or the Crystallography Open Database and relaxing it with the learned potential PET-OMat"}, "values": {"sites": {"Cs": {"Vzz_1e21_V_per_m2": 2.37, "asymmetry": 0.6, "isotope": "133Cs", "quadrupole_coupling_size_MHz": 0.196, "highest_NQR_line_MHz": 0.041}, "Be": {"Vzz_1e21_V_per_m2": -1.29, "asymmetry": 0.0, "Vzz_axis": "along a (towards a neighbouring Se)", "isotope": "9Be", "quadrupole_coupling_size_MHz": 1.65, "highest_NQR_line_MHz": 0.827}, "Se": {"Vzz_1e21_V_per_m2": 4.69, "asymmetry": 0.38}}}, "ground_state": {"method": "r²SCAN+rVV10", "program": "dft", "energy_above_hull_meV_per_atom": 84, "magnetic_order": "none"}, "notes_on_the_results": {"notes": ["The remaining notes are on the crystal's structure and ground state.", "The crystal's relaxation began in space group Pbam with 10 atoms in the primitive cell, and ended within 0.03 Å of the higher symmetry of space group Cmmm.", "The crystal lies 84 meV per atom above another structure of this formula, one built by analogy with a form of Cs₂BeO₂, in space group P2_1/c."]}, "run_times": {"this_property": ["r²SCAN+rVV10 single point with electric field gradients (5 atoms, 200 k-points): 24 s on 4 vCPUs (Intel Xeon)."]}}